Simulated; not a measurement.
{"formula": "Pt6Al2B", "space_group": "Fm-3m", "property": "orbital make-up of the electronic states", "method": {"name": "r²SCAN, with Löwdin's projections of the states", "program": "our DFT code", "known_error": "In our tests on 61 crystals, our DFT code and VASP agreed within 0.05 eV on a centre and 1 point on a share nine times in ten, but another choice of orbitals often changes a share by 10 to 60% of itself, and typically moves a centre by 0.1 eV, or by 0.3 for an early metal's d and 0.7 for a metal's p."}, "notes": ["Our DFT code projects the states on free atoms' orbitals, made orthogonal by Löwdin's method, and our own script averages over energy, so counts and shares are approximate.", "A shell's centre is the mean energy of the middle 80% of its filled states, over all its element's atoms, and its marks are the means around their 10% and 90% points. Its count includes its share of the bonds, so a formally empty shell has one too.", "Energies are from the Fermi level, and states are counted down to −12 eV, or −17 for Al 3p and B 2p. A shell may have gaps between its marks, so its centre is a mean and needn't be a level. Weight in a distant band can pull a mark far out, and the centre too.", "Densities of states are of both spins, and are converged to about 5%, except beside narrow peaks and in dips. Those at the Fermi level are averaged over about 0.1 eV, so beside a steep edge they take in its tail.", "The rest of the states lies in shells that aren't named, such as most elements' outer s, or in no orbital, as between the atoms. Most metals' empty p shells aren't projected on, so their neighbours' counts and shares take in part of that weight.", "These states are calculated without spin–orbit coupling, which would split Pt 5d."], "structure": {"cell": {"a": 8.032}, "sites": [["Pt", "24e", 0.2563, 0, 0], ["Al", "8c", 0.25, 0.25, 0.25], ["B", "4a", 0, 0, 0]], "relaxed_in": "r²SCAN", "starting_structure": "a calculated one from the Alexandria database"}, "values": {"filled_shells": {"Pt 5d": {"electrons_per_atom": 9.0, "centre_eV": -4.35, "lower_mark_eV": -7.2, "upper_mark_eV": -1.9}, "Al 3p": {"electrons_per_atom": 2.1, "centre_eV": -5.38, "lower_mark_eV": -8.7, "upper_mark_eV": -1.9}, "B 2p": {"electrons_per_atom": 2.5, "centre_eV": -7.04, "lower_mark_eV": -9.1, "upper_mark_eV": -2.9}}, "states_at_the_fermi_level_per_eV_per_atom": 0.46, "mean_states_per_eV_per_atom_in_ranges_from_the_fermi_level": {"−1.5 to 0 eV": 0.32, "−0.3 to 0 eV": 0.24, "0 to 0.3 eV": 0.63, "0 to 1.5 eV": 0.38}, "shares_at_the_fermi_level_percent": {"Pt 5d": 65, "Al 3p": 20, "B 2p": 5, "the rest": 11}, "states_at_the_fermi_level_per_eV_per_atom_of_its_element": {"Pt 5d": 0.44, "Al 3p": 0.4, "B 2p": 0.21}}, "ground_state": {"method": "r²SCAN", "program": "our DFT code", "energy_above_hull_meV_per_atom": 109, "magnetic_order": "none"}, "notes_on_the_results": {"notes": ["Within 1.5 eV of the Fermi level the density of states, per eV and atom and averaged over about 0.1 eV, is highest (0.65) at +0.15 eV. It stays above half of that from −0.08 to +0.47 eV. Within 1.5 eV of the Fermi level it is lowest (0.073) at −0.55 eV."]}, "run_times": {"this_property": ["Our DFT code, r²SCAN single point with density of states (9 atoms, 8×8×8 k-mesh, 14×14×14 k-mesh for the density of states): 25 s on 4 vCPUs (Intel Xeon)."]}}